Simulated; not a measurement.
{"step": "AlH2Cl* → AlHCl* + H*", "face": "Mo(110)", "about": "Part of a network of reactions for the thermal atomic layer deposition of Mo on itself. The slab was cut from the crystal at rev-vdW-DF2's lattice (a = 3.149 Å), and is 6.7 Å thick, with its lowest 50% of atoms held. In rev-vdW-DF2's tests of this slab with Cl, CO and an adatom, a finer k-mesh than the energies' moved an energy of adsorption by up to 0.03 eV (1.5%), a wider cell (where the site was the same) by 0.02 eV (0.8%), and more held layers by 0.02 eV (0.9%), where the percentages are of those energies' mean size. ", "method": "Plane-wave PAW DFT in our DFT code. rev-vdW-DF2 made the structures and vibrations, from starts that learned potentials proposed, and r²SCAN+rVV10, optB88-vdW and RPBE are single points on those structures. optB88-vdW is close kin to rev-vdW-DF2, so their agreement shows little, and RPBE has no dispersion, so it binds large fragments too weakly. A star marks what is adsorbed. Each fragment is alone in its cell on a clean face, where a film that grows is crowded and rough. Energies are electronic, with no zero-point energy unless they say so. The slab is Mo64, with its lowest 32 atoms held, in a cell of 1.12 nm² by 25 Å, with a dipole correction. Its k-mesh is 2×2 shifted for structures and 3×3 for energies, which are extrapolated from a Gaussian smearing of 0.2 eV. Each energy had a search for lower electronic states. rev-vdW-DF2's also tested for a magnet, and the other methods have spin only where it found one. Wavenumbers are with the slab held still, so by the reduced mass the stretch of a bond to one of its atoms is too low, by up to about half where that atom is much the lighter. Reactants and products are each at their lowest found, and apart, from runs that aren't among those timed here. Free molecules and solids were relaxed in rev-vdW-DF2 too, in cells and meshes of their own, and each method has one cutoff for them and the slab. Atoms count as bonded within 1.22 times the sum of their covalent radii plus 0.1 Å, and hollows of different stacking aren't told apart.", "search": "The learned potential PET-MAD began 18 scans and 40 guesses with the bonds half made, and refined the lowest, which it also tried at 24 other places. Another learned potential climbed from 32 copies of the lowest tops. DFT tried 2 of the lowest paths, and a lower one may exist. Moves between sites and conformers are taken to be faster than the step. One calculator jumped between all these structures, which is the likely cause of any warning on its trajectory's energy.", "known_errors": ["Against 15 barriers of small molecules on Ru, Rh, Ir and NiAl, derived from measurements (three are those of functionals that match molecular beams, one of them RPBE), the mean absolute error was 0.41 eV (46% of the mean size) in rev-vdW-DF2, 0.50 (55%) in r²SCAN+rVV10, 0.35 (39%) in optB88-vdW and 0.16 (18%) in RPBE. On average rev-vdW-DF2 put the 7 from the gas 0.56 eV (77%) too low, the 5 splittings on the surface 0.29 eV (31%) too low and the 3 recombinations 0.28 eV (22%) too high. In rev-vdW-DF2, 29 differences between them of over 0.2 eV (0.87 on average) were 58% off, and 86% had the right sign. So rev-vdW-DF2 missed our pass mark (0.2 eV and 25%, with differences under 50% off and 85% right in sign). RPBE met it. Trends between faces are barely tested. No measured case had a halogen, a precursor or a large ligand, or was on Mo or a silicide.", "In all 26 whole reactions that were checked against tabulated enthalpies (of metal halides, carbonyls and RuO₄), all four methods put the way from the gaseous precursor to the film too far uphill, by a mean 1.6 to 1.9 eV a molecule (47% to 57% of the mean size). Their spread doesn't show this error, and how it's shared among the steps is unknown.", "A random 162 steps were searched again on PET-MAD alone, about three times as hard and from another seed. In rev-vdW-DF2 its top was over 0.1 eV lower (about 14% of a typical barrier) in 24, and that much higher in 11. Only 10 of the lower ones were converged saddles that lead to the products, and those were at most 0.5 eV lower.", "As a test of the program alone, VASP made r²SCAN+rVV10 single points on the same structures for 1099 steps of smaller fragments without spin. Its barriers differed from our DFT code's by a mean 0.004 eV (0.6% of their mean size), and by at most 0.03."], "outcome": "The top is a saddle that was converged on DFT's forces, with a negative curvature along its mode. DFT relaxations from its two sides gave the structures before and after it. Those could stop at 0.05 eV/Å, so either may be a shelf and no true minimum.", "top_above_the_reactants_eV": {"rev-vdW-DF2": 0.02, "r²SCAN+rVV10": 0.02, "optB88-vdW": 0.04, "RPBE": 0.03, "range": "0.02 eV, of values near zero (0.02 eV without RPBE)"}, "top_above_the_free_molecule_eV": {"rev-vdW-DF2": -3.07, "r²SCAN+rVV10": -3.43, "optB88-vdW": -2.97, "RPBE": -2.55, "range": "0.88 eV, 29% of their mean size (0.46 eV without RPBE)", "signs": "agree"}, "reaction_energy_eV": {"rev-vdW-DF2": -0.25, "r²SCAN+rVV10": -0.28, "optB88-vdW": -0.22, "RPBE": -0.25, "range": "0.06 eV, 24% of their mean size (0.06 eV without RPBE)", "signs": "agree"}, "rates": {"about": "By transition-state theory, at kT/h over the highest in free energy of the top and the two sides, with no tunnelling, diffusion or count of equivalent paths. Where two fragments meet, a constant is per site, and is to be multiplied by both coverages. The adsorbate's atoms vibrate harmonically on a rigid slab, with imaginary modes and those under 50 cm⁻¹ raised to that, which understates the entropy of what is loosely bound.", "°C": [200, 300, 400], "forward": {"rev-vdW-DF2_zero_point_change_to_the_top_eV": -0.03, "rev-vdW-DF2_prefactor_over_the_top_at_300_°C_per_s": "4.0e+12", "log10_rate_constant_per_s": {"rev-vdW-DF2": [12.6, 12.7, 12.7], "r²SCAN+rVV10": [12.7, 12.7, 12.7], "optB88-vdW": [12.5, 12.6, 12.6], "RPBE": [12.6, 12.6, 12.6], "range": [0.2, 0.1, 0.1], "range_without_RPBE": [0.2, 0.1, 0.1]}}, "backward": {"rev-vdW-DF2_zero_point_change_to_the_top_eV": -0.01, "rev-vdW-DF2_prefactor_over_the_top_at_300_°C_per_s": "2.2e+12", "log10_rate_constant_per_s": {"rev-vdW-DF2": [9.5, 10.0, 10.4], "r²SCAN+rVV10": [9.2, 9.8, 10.2], "optB88-vdW": [9.7, 10.2, 10.5], "RPBE": [9.5, 10.0, 10.4], "range": [0.5, 0.4, 0.3], "range_without_RPBE": [0.5, 0.4, 0.3]}}, "from_the_gas": {"about": "Of an ideal gas that is trapped at every collision, and then either leaves or takes this step, on 15 sites a nm².", "collisions_per_site_and_s_at_10_Pa": [10000.0, 9100.0, 8400.0], "log10_chance_per_collision": {"rev-vdW-DF2": [0.0, 0.0, 0.0], "r²SCAN+rVV10": [0.0, 0.0, 0.0], "optB88-vdW": [0.0, 0.0, 0.0], "RPBE": [0.0, 0.0, 0.0], "range": [0.0, 0.0, 0.0], "range_without_RPBE": [0.0, 0.0, 0.0]}}}, "in_rev-vdW-DF2": {"apart": {"AlH2Cl*": "Al to 3 Mo; H to 1 Mo (×2)", "AlHCl*": "Al to 4 Mo; H to 1 Mo", "H*": "H to 3 Mo"}, "along_the_path": {"before": {"eV_against_the_top_on_the_structures_mesh": -0.01, "parting_Al1–H4_Å": 1.8, "bonded": "Al to 3 Mo; H to 1 Mo (×2)"}, "top": {"eV_against_the_top_on_the_structures_mesh": 0.0, "parting_Al1–H4_Å": 1.9, "bonded": "Al to 3 Mo; H to 1 Mo (×2)"}, "after": {"eV_against_the_top_on_the_structures_mesh": -0.19, "parting_Al1–H4_Å": 3.34, "bonded": "Al to 3 Mo; H to 1 Mo; H to 3 Mo"}}, "at_the_top": {"bonds_to_the_slab_Å": {"Al1–Mo(s)": [2.62, 2.65, 2.82], "H3–Mo(s)": [1.83], "H4–Mo(s)": [1.83]}, "own_bonds_Å": {"Al1–Cl2": 2.11, "Al1–H3": 1.84, "Al1–H4": 1.9}, "bader_charge_e": -0.29, "bader_charges_e": {"Al1": 1.65, "Cl2": -0.8, "H3": -0.57, "H4": -0.56}, "work_function_eV": {"clean": 4.84, "with_it": 5.29}, "d_band_centre_of_the_bonded_atoms_when_clean_eV": -0.21, "largest_move_of_a_slab_atom_Å": 0.09, "wavenumbers_cm-1": "97i 52 89 140 175 192 453 548 781 886 1472 1504", "structure_Å": "Al1 0.00 0.00 2.10; Cl2 -0.39 0.01 4.17; H3 1.46 -1.10 1.85; H4 1.08 1.51 1.68; Mo(s) -1.56 -1.05 0.00; Mo(s) 1.22 -1.14 0.04; Mo(s) 0.29 1.59 0.04"}}, "notes": ["No barrier was sought between the gas and its adsorbed state."], "run_times": ["a search for a fragment's poses with the learned potential PET-MAD (68 atoms): 144 s on 16 vCPUs (Intel Xeon).", "a search for a step's saddles with the learned potential PET-MAD (68 atoms): 238 s on 16 vCPUs (AMD EPYC).", "rev-vdW-DF2 search for a saddle and its ends in our DFT code, with the learned potential PET-MAD choosing the steps, 2 runs (68 atoms): 169 to 892 s each on 16 vCPUs (AMD EPYC, Intel Xeon).", "rev-vdW-DF2 relaxation of a slab in our DFT code (64 atoms): 29 s on 16 vCPUs (AMD EPYC).", "rev-vdW-DF2 single point on a slab in our DFT code, with a search for lower electronic states, 3 runs (64 to 68 atoms): 20 to 747 s each on 16 vCPUs (AMD EPYC, Intel Xeon).", "r²SCAN+rVV10 single point on a slab in our DFT code, with a search for lower electronic states, 2 runs (64 to 68 atoms): 166 to 225 s each on 16 vCPUs (AMD EPYC, Intel Xeon).", "optB88-vdW single point on a slab in our DFT code, with a search for lower electronic states, 2 runs (64 to 68 atoms): 41 to 93 s each on 16 vCPUs (AMD EPYC, Intel Xeon).", "RPBE single point on a slab in our DFT code, with a search for lower electronic states, 2 runs (64 to 68 atoms): 45 to 62 s each on 16 vCPUs (AMD EPYC).", "searches for saddles and their ends with a learned potential, and not DFT (68 atoms): 9 s on one shared H100.", "rev-vdW-DF2 force constants of an adsorbate by finite differences in our DFT code (68 atoms): 316 s on 16 vCPUs (AMD EPYC)."]}